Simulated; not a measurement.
{"formula": "ScAg", "space_group": "Pm-3m", "property": "surface energy and work function", "of": {"face": "(1 1 1)", "terminations": ["Ag, with Sc at 0.99 Å beneath it as cut", "Sc, with Ag at 0.98 Å beneath it as cut"]}, "method": {"name": "r²SCAN on a slab", "program": "dft", "known_error": "In our r²SCAN tests, work functions were 0.2 eV too low on average and up to 0.7 (37 faces of 16 crystals), and five elements' mean surface energies within 21% of measurement; compounds' are untested."}, "notes": ["The surface stress is rough: in our test on one face of a metal, it went from 0.8 to 1.9 N/m with the mesh and the thickness.", "The cut breaks 29.7 Sc–Ag (2.96 Å), 14.8 Ag–Ag (3.42 Å) and 14.8 Sc–Sc (3.42 Å) bonds per nm², for the two new faces together.", "The slab's two sides differ, so its energy and stress are their means, and any pair of numbers is in the order of the terminations.", "The slab is bare and stoichiometric. A learned potential (PET-OMat) chose its cut and starting positions, from which r²SCAN relaxed it, with its middle held. A reconstruction may have been missed, and no other thickness was tried."], "values": {"mean_surface_energy_J_per_m2": 1.37, "work_function_eV": [3.52, 2.83], "mean_tensile_surface_stress_averaged_over_directions_N_per_m": 0.8, "outer_atoms_move_out_from_slab_middle_A": [{"Ag": -0.34}, {"Sc": -0.14}]}, "structure": {"cell": {"a": 3.415}, "sites": [["Sc", "1a", 0, 0, 0], ["Ag", "1b", 0.5, 0.5, 0.5]], "relaxed_in": "r²SCAN", "starting_structure": "a measured one from the Crystallography Open Database", "slab": {"atoms": 16, "thickness_A": 15.8, "surface_cell": {"a": 4.83, "b": 4.83, "gamma": 60.0}}}, "ground_state": {"method": "r²SCAN", "program": "dft", "energy_above_hull_meV_per_atom": 0, "magnetic_order": "none"}, "notes_on_the_results": {"notes": ["Another cut of this face gives 1.35 J/m²."]}, "run_times": {"this_property": ["The learned potential PET-OMat, first guess at the structure, which DFT may not use (2 atoms): 11 s on 4 vCPUs (AMD EPYC).", "The learned potential PET-OMat, screening and relaxations of candidate slabs, 3 runs (at most 112 atoms): from 21 s (1 face) to 45 s (7 faces) on 16 vCPUs (Intel Xeon), summing to 87 s.", "r²SCAN relaxation in a fixed cell, 4 runs (cell with vacuum, 4 steps): from 10 s (12 atoms, 88 k-points) to 29 s (32 atoms, 40 k-points) on 16 vCPUs, summing to 70 s.", "r²SCAN single point, 7 runs: from 9 s (2 atoms, 4,864 k-points) to 2.0 min (32 atoms, 84 k-points, cell with vacuum) on 4 vCPUs, summing to 4.6 min.", "r²SCAN single point (16 atoms, 144 k-points, cell with vacuum): 19 s on 16 vCPUs (AMD EPYC).", "Together these used 66 vCPU-minutes.", "These runs were for 4 cuts of its faces together."]}}